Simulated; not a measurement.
{"material": "amorphous C₅₉Si₂₃N₁₈ at 2.581 g/cm³", "nominal_atomic_percent": {"C": 59.0, "N": 18.0, "Si": 23.0}, "how_its_cells_were_made": "Learned potentials (NEPs) cooled 6 melts of about 100 atoms (starting temperature 4000 to 4300 K) at 8.8 to 38 K/ps, at the stated density. Of several coolings of each, the amorphous one of lowest energy was annealed by the learned potential PET-MAD. The amorphous ones were 4 from NEP89. VASP, in r²SCAN+rVV10 without spin, then relaxed each glass's atoms at 0 K. Springs hindered gas molecules from forming while it was hot. The density is an input. So fast a quench leaves far more dangling bonds than a real film has, and the composition may really crystallise or unmix.", "cell": "Number 2 of 4. One cell's values scatter about the glass's.", "atoms_in_the_cell": {"C": 59, "N": 18, "Si": 23}, "structure": {"method": "A learned potential's quench, last relaxed in r²SCAN+rVV10 by our DFT code.", "cubic_cell_side_angstrom": 10.111, "positions_angstrom": {"C": [[5.15, 4.03, 1.18], [1.32, 0.41, 7.83], [9.88, 1.73, 1.43], [8.69, 2.41, 6.2], [9.69, 1.47, 6.67], [8.14, 5.46, 2.89], [2.05, 10.0, 1.39], [0.06, 1.26, 2.76], [3.03, 7.9, 2.42], [8.88, 9.23, 8.97], [6.86, 1.9, 8.76], [7.76, 2.96, 8.94], [7.79, 0.57, 3.1], [8.66, 5.16, 4.15], [9.7, 10.03, 4.67], [1.38, 10.11, 6.46], [2.93, 8.14, 0.07], [3.38, 6.84, 0.32], [0.55, 1.38, 0.25], [3.41, 6.55, 1.79], [3.66, 6.02, 9.26], [5.33, 4.14, 5.41], [2.74, 8.77, 8.91], [8.12, 4.36, 5.19], [7.08, 1.37, 2.21], [2.66, 8.74, 1.34], [3.01, 8.41, 3.75], [0.21, 7.2, 6.06], [8.98, 8.72, 0.07], [6.89, 4.99, 2.38], [9.18, 3.71, 5.99], [4.33, 1.09, 9.64], [6.59, 3.84, 1.68], [3.73, 7.81, 4.91], [3.46, 8.68, 6.25], [8.79, 2.54, 1.03], [1.22, 6.06, 5.72], [9.75, 7.57, 7.19], [2.4, 9.56, 5.69], [8.9, 7.98, 8.11], [7.29, 2.27, 5.76], [3.65, 6.76, 7.96], [10.06, 1.91, 9.22], [4.27, 4.82, 4.29], [4.87, 8.63, 5.5], [3.03, 2.27, 3.06], [2.34, 9.57, 4.23], [1.54, 0.36, 0.17], [7.5, 2.64, 1.63], [9.15, 0.74, 3.57], [0.18, 0.49, 5.81], [0.27, 1.41, 7.93], [6.85, 3.55, 5.28], [9.06, 2.91, 9.66], [4.29, 1.17, 0.79], [8.56, 7.96, 1.04], [7.43, 4.24, 8.63], [1.94, 9.96, 8.98], [3.27, 8.08, 7.71]], "N": [[6.1, 4.57, 8.33], [1.11, 4.51, 8.3], [0.08, 7.21, 3.29], [6.39, 9.55, 10.0], [7.64, 8.2, 4.72], [2.31, 3.48, 5.76], [6.77, 9.7, 7.09], [5.46, 9.83, 4.77], [8.39, 5.24, 8.73], [2.48, 3.87, 0.6], [4.02, 5.93, 6.91], [5.94, 8.78, 2.19], [6.4, 6.71, 9.89], [6.7, 6.71, 6.98], [1.49, 4.71, 3.22], [4.7, 1.58, 6.71], [0.3, 5.62, 0.8], [3.72, 3.27, 8.17]], "Si": [[7.56, 6.72, 8.47], [5.65, 5.35, 6.8], [1.81, 5.13, 1.59], [6.09, 0.84, 6.02], [5.83, 0.24, 1.32], [6.71, 8.09, 0.77], [6.72, 9.26, 3.68], [9.33, 6.58, 1.92], [5.36, 5.28, 9.77], [3.24, 6.12, 5.37], [1.9, 0.83, 3.01], [9.44, 8.15, 4.6], [6.59, 8.21, 6.16], [0.38, 5.69, 4.12], [2.7, 3.7, 4.03], [4.9, 5.38, 2.58], [3.89, 3.08, 6.42], [7.29, 0.09, 8.67], [3.68, 2.85, 1.49], [9.9, 4.68, 9.46], [5.04, 2.1, 8.32], [0.89, 4.35, 6.52], [2.69, 4.32, 9.05]]}}, "density": {"method": "It's an input.", "g_per_cm3": 2.58}, "pressure": {"method": "The static pressure at that density, in r²SCAN+rVV10 by our DFT code.", "known_error": "It was within 1.5 GPa of VASP's in 19 films. It depends on the quench, and isn't a prediction of a deposited film's stress.", "gpa": -5.3}, "thermal_conductivity": {"method": "Calculated by the harmonic theory of Allen and Feldman, in r²SCAN+rVV10 without spin, by our plane-wave PAW DFT code. That relaxed the cell's atoms again at its volume, to 0.003 eV/Å, and found its force constants by perturbation theory, at 500 eV and the k-point (¼, ¼, ¼). They were interpolated to 4×4×4 wavevectors. The long-ranged forces of the Born charges are left out in this cell, where the filled and empty levels at that k-point, which may be a defect's, lie within 0.5 eV, and the levels there are smeared by 0.05 eV. A mode's diffusivity sums its couplings to the others by the heat flux, and we gave that sum's delta function a Gaussian's standard deviation of 2.2 meV, which is four spacings of the lower half of the modes. The modes have Bose–Einstein statistics, and the structure is frozen at every temperature. Anharmonicity, the long free paths of sound waves, any electrons' heat and a film's interfaces are left out.", "known_error": "It failed its check, and can read far too low. For 17 films of silicon nitride, silicon and carbon at room temperature, it gave a median 0.7 of the measured value, and 0.4 to 1.0 for eight in ten. It told them apart no better than one constant does. Hydrogenated silicon came out at a third of the measured value, and a bulk diamond-like carbon at under a tenth. Three carbon films read 0.8 to 1.5 at room temperature, and 0.4 to 0.9 at 100 K.", "cautions": ["Some of these results are doubtful; see the notes after them."], "at_300_k_w_per_m_k": 1.33, "along_x_y_and_z_at_300_k_w_per_m_k": [1.15, 1.12, 1.73], "by_temperature_w_per_m_k": {"100 K": 0.465, "150 K": 0.77, "200 K": 1.01, "250 K": 1.19, "300 K": 1.33, "400 K": 1.51, "500 K": 1.62, "600 K": 1.69}, "notes_on_the_results": {"cautions": ["In this cell, halving or doubling the Gaussian changes the value at 100 K by 19%."]}}, "notes_on_the_results": {"remarks": ["2 of the 6 melts ended with crystallites or stacked layers, and are left out."]}, "run_times": ["r²SCAN+rVV10 relaxation, perturbation theory and Allen–Feldman sums in our DFT code (100 atoms): 479 s on 16 vCPUs (AMD EPYC)."]}